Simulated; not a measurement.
{"formula": "Ca2TiTaN4", "space_group": "P2/m", "property": "plasma frequency and Fermi velocity", "method": {"name": "r²SCAN", "program": "The DFT code and BoltzTraP2 26.3.1", "known_error": "In our tests on 28 metals, its plasma frequencies missed the measured ones by 13% in the median and were mostly too high, most of all in the magnets Fe and FeSn, at 1.7 and 2.6 times the measured."}, "notes": ["BoltzTraP2 interpolated the bands from 588 irreducible k-points. The sums over the Fermi surface are at 300 K, without spin–orbit coupling. The plasma frequency is Drude's, unscreened. All electrons are taken to have one mean free path λ, which isn't calculated. Correlations that make electrons heavier are left out."], "values": {"plasma_frequency_eV": 4.26, "rms_fermi_velocity_1e5_m_per_s": 5.97, "resistivity_times_mean_free_path_1e-16_ohm_m2": 16.5, "lowest_plasma_frequency_eV": 3.93, "highest_plasma_frequency_eV": 4.5, "resistivity_times_mean_free_path_along_best_axis_1e-16_ohm_m2": 15.3, "resistivity_times_mean_free_path_along_worst_axis_1e-16_ohm_m2": 18.2}, "structure": {"cell": {"a": 5.443, "b": 3.149, "c": 5.793, "beta": 108.28}, "sites": [["Ca", "1a", 0, 0, 0], ["Ca", "1e", 0.5, 0.5, 0], ["Ti", "1f", 0, 0.5, 0.5], ["Ta", "1g", 0.5, 0, 0.5], ["N", "2m", 0.2379, 0, 0.7068], ["N", "2n", 0.2648, 0.5, 0.29]], "relaxed_in": "r²SCAN", "starting_structure": "a calculated one from the Alexandria database"}, "ground_state": {"method": "r²SCAN", "program": "dft", "energy_above_hull_meV_per_atom": 37, "magnetic_order": "none"}, "notes_on_the_results": {"notes": ["The plasma frequency is 4.50 eV along b, 4.32 at 5° from a and 3.93 at 5° from the normal to the ab plane, with a root mean square of 4.26. On their own k-mesh, these sums have 0.23 states per eV and atom at the Fermi level.", "The resistivity times λ is 15.3 × 10⁻¹⁶ Ω m² along b, 16.2 at 7° from a and 18.2 at 7° from the normal to the ab plane, with a harmonic mean of 16.5."]}, "run_times": {"this_property": ["r²SCAN single point with band energies, 3 runs (8 atoms, 480 k-points): from 7 s (bands at 216 k-points) to 8 s (bands at 588 k-points) on 16 vCPUs (AMD EPYC), summing to 22 s.", "BoltzTraP2, band interpolation and Boltzmann transport, 2 runs (8 atoms, 3 bands): 4 s (216 irreducible k-points) and 4 s (588 irreducible k-points) on 4 vCPUs (AMD EPYC).", "Together these used 6.4 vCPU-minutes."]}}